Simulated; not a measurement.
{"material": "amorphous Sn₇₃Ga₁₇In₁₀ oxide", "family": "amorphous oxide semiconductors", "design": {"base": "Sn", "second": "Ga", "second_percent": 17, "third": "In", "third_percent": 10, "fourth": null, "fourth_percent": 0}, "nominal_atomic_percent": {"Ga": 5.93, "In": 3.49, "O": 65.1, "Sn": 25.48}, "method": "One cell of this glass, which learned potentials quenched from the melt and DFT then relaxed. One cell's values scatter about the glass's. Springs kept the hot anions from pairing. So fast a quench leaves more disorder than a real glass has, and the composition may really crystallise or unmix. VASP then calculated the cells in r²SCAN+rVV10 at one k-point, without spin. A cell counts as relaxed if no force is over 0.15 eV/Å. A learned potential proposes how the ions follow a strain or a field, and directions in which it slides are pinned. That can leave one cell's modulus a fifth too high. The moduli are Voigt's averages, an upper bound. Neighbours are counted within 1.32 times the cation's usual distance to its three nearest anions, and their means are over the cations. The mean bond length averages each kind of bond's median. The formation energy is from the elements' crystals and molecules, whose runs had their own cutoff and k-meshes, with no correction. The electrons' responses are plain r²SCAN's. ε∞ is from our DFT code, by perturbation theory on a 3×3×3 mesh, with the cells as VASP had relaxed them. The ions' part of κ is VASP's, with Born charges from a finite field at one k-point. The spectrum is VASP's, of independent electrons on a 3×3×3 mesh, with the empty bands raised by HSE06's shift. Tauc's line is fitted where α is 30,000 to 200,000 per cm, and no gap is given where it ends well below the cells' lowest transitions. The index is at 633 nm, from our DFT code's ε∞, with that spectrum's dispersion.", "check_against_measurements": {"summary": "Against measurements on dense films and bulk glasses of oxides and oxynitrides, this method's mean error, and its root-mean-square error in a change, were: density 1% low and 5% (45 cases); Young's modulus 18% low and 21% (29 cases); index 1% high and 3% (34 cases); dielectric constant κ 3% low and 37% (76 cases); Tauc gap 13% low and 23% (31 cases, and 1 with no value). Over amorphous materials of all sorts, they were 1% high and 2% for 50 bond lengths, and 1% high and 13% for 53 coordination numbers. No formation energy or thermal conductivity was compared. Those cases had ε∞ from VASP's finite field at one k-point, so the index and κ with our DFT code's ε∞ haven't been compared with measurements.", "properties": {"density": {"bar": "met", "least_change_taken_as_resolved": "12%"}, "Young's modulus": {"bar": "missed, with an error in a change of 21% (23% among films), against a bar of 11% and 64% for predicting no change", "least_change_taken_as_resolved": "26%"}, "refractive index": {"bar": "missed, with an error in a change of 4.1% among films, against a bar of 3.5% and 19% for predicting no change", "least_change_taken_as_resolved": "7%"}, "dielectric constant κ": {"bar": "missed, with an error in a change of 37% (45% among films), against a bar of 15% and 90% for predicting no change", "least_change_taken_as_resolved": "57%"}, "mean bond length": {"bar": "missed, with an error in a change of 2.7% among films, against a bar of 2% and 22% for predicting no change", "least_change_taken_as_resolved": "4%"}, "mean coordination number": {"bar": "missed, with an error in a change of 13% (15% among films), against a bar of 10% and 69% for predicting no change", "least_change_taken_as_resolved": "17%"}}}, "atoms_in_the_cell": {"Ga": 6, "In": 2, "O": 64, "Sn": 26}, "density_g_per_cm3": 5.864, "youngs_modulus_gpa": 88.269, "mean_coordination": 5.441, "mean_bond_length_angstrom": 2.038, "formation_energy_ev_per_atom": -1.73, "static_dielectric_constant": 12.825, "refractive_index": 2.038, "tauc_gap_ev": 2.412, "bulk_modulus_gpa": 83.591, "shear_modulus_gpa": 33.334, "electronic_dielectric_constant": 3.949, "hse06_gap_between_levels_at_gamma_ev": 2.31, "failures": [], "structure_from_the_learned_potential": {"cubic_cell_side_angstrom": 11.052, "positions_angstrom": {"Ga": [[0.637, 6.168, 8.915], [2.321, 3.523, 6.383], [5.954, 10.99, 5.273], [3.363, 10.763, 8.936], [2.766, 9.548, 4.618], [3.645, 7.931, 2.0]], "In": [[6.483, 5.835, 1.83], [2.401, 2.423, 1.418]], "O": [[8.657, 4.859, 5.741], [1.885, 10.465, 9.999], [2.987, 9.698, 7.528], [8.313, 9.779, 7.803], [4.607, 9.68, 5.097], [6.531, 6.48, 6.389], [4.367, 6.255, 1.624], [9.035, 3.478, 8.067], [0.849, 6.777, 7.145], [10.145, 1.363, 9.059], [6.408, 5.569, 10.791], [8.991, 1.073, 6.255], [4.08, 9.431, 1.154], [10.959, 10.217, 7.24], [3.527, 3.985, 7.685], [3.563, 6.786, 6.144], [10.266, 10.433, 4.219], [9.989, 4.488, 2.86], [5.534, 0.45, 6.98], [10.417, 5.454, 9.928], [7.875, 5.828, 8.377], [2.691, 3.204, 3.464], [7.358, 5.131, 3.59], [1.388, 8.672, 5.48], [6.433, 1.553, 0.304], [5.902, 3.627, 8.743], [0.805, 10.626, 1.273], [7.523, 10.117, 4.925], [0.686, 6.233, 3.538], [5.508, 1.408, 4.283], [7.507, 10.333, 10.443], [1.164, 7.91, 9.374], [4.123, 1.418, 2.05], [3.788, 3.711, 10.918], [6.256, 3.245, 6.115], [8.925, 7.894, 6.156], [5.977, 8.705, 7.599], [7.206, 1.38, 8.718], [8.984, 10.047, 1.92], [2.072, 5.211, 9.702], [8.103, 2.004, 3.157], [6.984, 8.428, 1.254], [5.009, 10.356, 9.718], [1.52, 4.428, 1.542], [1.611, 4.722, 5.276], [8.56, 6.094, 1.177], [5.887, 3.715, 1.759], [1.059, 2.922, 7.646], [2.24, 0.064, 4.01], [8.947, 7.63, 3.486], [0.534, 2.02, 2.572], [9.753, 1.224, 0.617], [8.048, 3.577, 10.679], [10.509, 2.993, 5.042], [6.344, 7.761, 4.06], [3.657, 1.565, 8.788], [1.488, 2.179, 10.621], [8.397, 7.673, 9.806], [10.511, 7.884, 0.972], [10.403, 9.787, 10.262], [2.184, 7.426, 0.874], [6.359, 10.777, 2.384], [3.389, 2.077, 5.958], [3.048, 7.945, 3.699]], "Sn": [[7.909, 6.584, 4.9], [5.93, 3.586, 10.763], [7.56, 9.21, 3.1], [4.942, 2.401, 7.368], [7.401, 4.249, 7.325], [7.799, 7.768, 7.837], [5.14, 7.87, 5.867], [6.233, 1.806, 2.357], [10.237, 2.269, 7.142], [8.42, 1.674, 10.214], [9.39, 10.188, 6.014], [8.837, 8.973, 0.181], [1.818, 6.732, 5.17], [10.418, 0.372, 2.537], [0.761, 3.896, 3.541], [2.815, 5.499, 0.53], [10.144, 6.478, 2.338], [1.025, 8.882, 0.086], [3.516, 1.512, 4.032], [5.792, 10.143, 0.549], [0.252, 0.577, 10.473], [8.493, 5.572, 10.289], [2.499, 3.235, 9.257], [6.61, 10.583, 8.464], [8.692, 3.583, 4.154], [1.218, 8.815, 7.529]]}}, "structure_relaxed_by_dft": {"cubic_cell_side_angstrom": 11.045, "positions_angstrom": {"Ga": [[0.625, 6.164, 8.902], [2.323, 3.514, 6.373], [5.951, 10.977, 5.272], [3.37, 10.76, 8.928], [2.762, 9.543, 4.617], [3.649, 7.932, 2.0]], "In": [[6.474, 5.827, 1.832], [2.399, 2.432, 1.413]], "O": [[8.678, 4.864, 5.735], [1.878, 10.463, 9.979], [2.991, 9.689, 7.513], [8.319, 9.777, 7.804], [4.608, 9.662, 5.098], [6.523, 6.435, 6.374], [4.365, 6.245, 1.626], [9.002, 3.464, 8.05], [0.828, 6.768, 7.128], [10.126, 1.366, 9.055], [6.39, 5.567, 10.777], [8.965, 1.077, 6.255], [4.083, 9.447, 1.166], [10.953, 10.223, 7.243], [3.531, 3.983, 7.681], [3.559, 6.761, 6.132], [10.293, 10.45, 4.232], [9.986, 4.482, 2.86], [5.53, 0.443, 6.986], [10.401, 5.456, 9.935], [7.888, 5.835, 8.369], [2.696, 3.203, 3.471], [7.351, 5.12, 3.593], [1.377, 8.669, 5.48], [6.419, 1.533, 0.31], [5.901, 3.637, 8.73], [0.802, 10.622, 1.276], [7.532, 10.111, 4.923], [0.676, 6.24, 3.539], [5.515, 1.417, 4.284], [7.515, 10.341, 10.444], [1.155, 7.91, 9.365], [4.126, 1.419, 2.04], [3.783, 3.708, 10.908], [6.252, 3.245, 6.095], [8.919, 7.89, 6.152], [5.986, 8.678, 7.593], [7.174, 1.384, 8.721], [8.985, 10.033, 1.937], [2.057, 5.204, 9.698], [8.115, 2.0, 3.143], [6.966, 8.432, 1.251], [5.01, 10.326, 9.715], [1.523, 4.445, 1.547], [1.617, 4.722, 5.266], [8.547, 6.097, 1.178], [5.892, 3.709, 1.759], [1.06, 2.915, 7.646], [2.234, 0.067, 3.995], [8.943, 7.618, 3.48], [0.535, 2.029, 2.559], [9.737, 1.218, 0.624], [8.038, 3.568, 10.677], [10.511, 2.982, 5.039], [6.337, 7.756, 4.067], [3.668, 1.569, 8.798], [1.482, 2.174, 10.609], [8.386, 7.672, 9.809], [10.513, 7.878, 0.969], [10.392, 9.785, 10.253], [2.198, 7.433, 0.856], [6.364, 10.773, 2.395], [3.398, 2.065, 5.953], [3.034, 7.927, 3.697]], "Sn": [[7.908, 6.576, 4.895], [5.92, 3.58, 10.753], [7.555, 9.195, 3.101], [4.952, 2.397, 7.365], [7.384, 4.276, 7.301], [7.814, 7.768, 7.842], [5.137, 7.846, 5.874], [6.234, 1.808, 2.363], [10.226, 2.267, 7.138], [8.404, 1.665, 10.212], [9.388, 10.191, 6.008], [8.835, 8.968, 0.19], [1.807, 6.73, 5.165], [10.409, 0.383, 2.538], [0.764, 3.892, 3.541], [2.816, 5.505, 0.519], [10.141, 6.468, 2.326], [1.026, 8.889, 0.084], [3.519, 1.505, 4.023], [5.793, 10.162, 0.555], [0.244, 0.579, 10.468], [8.476, 5.565, 10.288], [2.493, 3.232, 9.247], [6.613, 10.57, 8.465], [8.693, 3.577, 4.154], [1.218, 8.815, 7.524]]}}, "run_times": ["r²SCAN response to a field in our DFT code, 4 runs (98 to 103 atoms): 27 to 32 s each on one H100."]}